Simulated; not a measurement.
{"material": "PtIn₂ on AlN(0001)", "family": "contacts to nitride semiconductors", "design": {"semiconductor": "AlN", "face": "(0001)", "contact": "PtIn2"}, "name": "PtIn₂ on AlN(0001)", "semiconductor": "AlN", "semiconductor_face": "(0001)", "contact": "PtIn2", "contact_structure": "relaxed from COD 9009697", "contact_space_group": "Fm-3m", "spin": "none, so any magnetic order is left out", "terminating_element": null, "segregated_element": null, "method": "Periodic cells of alternating semiconductor and contact, each with two interfaces and its own orientation of the contact, which takes the strain. The learned potential PET-MAD chose each cell's endings and arrangement. Our DFT code then relaxed all but the semiconductor's middle in r²SCAN (PAW, 480 eV). A barrier joins r²SCAN's Fermi level to the bulk's HSE06 band edges through the electrostatic potential in that middle, with spin–orbit coupling in the valence edge. It is the named face's, and the interface energy is the mean of that face's and the opposite one's. The interface energy is against the bulk semiconductor and the strained contact, whose strain energy is the learned potential's, at the chemical potentials given, which are in the middle of any range that is left free, and against the pure element for any added atoms. That with no reservoir has each cell at the potentials that favour it least, of those that the two crystals allow. A relaxation has settled once its forces are under 0.12 eV/Å and the next step promises under 0.03 eV, or once they are under 0.35 eV/Å and two steps have gained under 0.03 eV.", "check_against_measurements": {"summary": "This method failed its comparison with measurements on such contacts. Against published electron barriers of 13 contacts on GaN and AlN, it was 1.16 eV off (root mean square), though studies of n-type and p-type layers differ by more than that among themselves. Within one study, the difference between two contacts was 1.00 eV off, which is worse than the 0.42 eV of predicting none. AlGaN₂, BN, most compounds and interface energies are unchecked. That comparison came before the search was made to favour stoichiometric faces, and a rerun of most of its cases was still worse than predicting none. The calculated gaps of GaN and AlN are 3.15 and 5.61 eV, against a measured 3.43 (Liu et al., MRS Proceedings) and 6.02 (Physical Review B 82, 075208, 2010). So these values are this method's, and aren't known to be a real contact's.", "properties": {}}, "notes": ["on this polar face the barrier is rough, as the potential's slope in the semiconductor's middle is followed in a straight line to the face", "every interface is clean and at 0 K; the search lets the outer 3 to 4 Å of each crystal mix, which for a reactive metal can take up most or all of the contact, as that may be only 11 Å thick", "the search is short and can miss the lowest arrangement, and the barriers have no image lowering or band bending", "the k-mesh is shifted to leave out the zone's centre, so states at a band's very edge aren't sampled; a negative barrier means that the Fermi level lies in the band, and its size is rough", "VASP supplied the band edges' small steps from the k-mesh to the true extrema, and the spin–orbit shift", "in choosing the cells, any more or less N than a stoichiometric face has was priced at whichever end of the semiconductor's range of chemical potentials favours it least", "the search could add or remove outer atoms, so the element that meets the contact needn't be the one that usually ends this face"], "electron_barrier_eV": 2.54, "hole_barrier_eV": 3.07, "hse06_band_gap_eV": 5.61, "interface_energy_J_per_m2": 2.13, "interface_energy_with_no_reservoir_J_per_m2": 2.24, "values_are": "means over the cells", "cells_without_a_result": 0, "barrier_standard_error_eV": 0.19, "barrier_standard_error_is": "from the 0.27 eV by which such a contact's cells usually scatter", "chemical_potentials_against_the_elements_eV": {"Al": -1.63, "N": -1.63, "Pt": -0.91, "In": -0.46}, "cells": [{"contact_face": "(111)", "contact_strains_percent": [2.9, 2.9], "area_angstrom2": 75.2, "formula": "Al81In32N81Pt17", "electron_barrier_eV": 2.63, "hole_barrier_eV": 2.98, "interface_energy_J_per_m2": 2.16, "rough_electron_barrier_at_the_opposite_face_eV": 3.1, "k_mesh": [4, 4, 1], "largest_force_eV_per_angstrom": 0.1, "relaxation_settled": true, "thickest_mixed_layer_angstrom": 0.0, "contact_atoms": 49, "contact_atoms_over_3.6_angstrom_from_the_semiconductors": 36, "structure_from_the_learned_potential": {"lattice_angstrom": [[9.318, 0.0, 0.0], [-4.659, 8.069, 0.0], [4.079, -0.471, 37.662]], "species": ["Pt", "Pt", "Pt", "Pt", "In", "In", "In", "In", "In", "In", "In", "In", "N", "N", "N", "N", "N", "N", "N", "N", "N", "Al", "Al", "Al", "Al", "Al", "Al", "Al", "Al", "Al", "N", "N", "N", "N", "N", "N", "N", "N", "N", "Al", "Al", "Al", "Al", "Al", "Al", "Al", "Al", "Al", "N", "N", "N", "N", "N", "N", "N", "N", "N", "Al", "Al", "Al", "Al", "Al", "Al", "Al", "Al", "Al", "N", "N", "N", "N", "N", "N", "N", "N", "N", "Al", "Al", "Al", "Al", "Al", "Al", "Al", "Al", "Al", "N", "N", "N", "N", "N", "N", "N", "N", "N", "Al", "Al", "Al", "Al", "Al", "Al", "Al", "Al", "Al", "N", "N", "N", "N", "N", "N", "N", "N", "N", "Al", "Al", "Al", "Al", "Al", "Al", "Al", "Al", "Al", "N", "N", "N", "N", "N", "N", "N", "N", "N", "Al", "Al", "Al", "Al", "Al", "Al", "Al", "Al", "Al", "N", "N", "N", "N", "N", "N", "N", "N", "N", "Al", "Al", "Al", "Al", "Al", "Al", "Al", "Al", "Al", "N", "N", "N", "N", "N", "N", "N", "N", "N", "Al", "Al", "Al", "Al", "Al", "Al", "Al", "Al", "Al", "Pt", "Pt", "Pt", "Pt", "Pt", "In", "In", "In", "In", "In", "In", "In", "In", "Pt", "Pt", "Pt", "Pt", "In", "In", "In", "In", "In", "In", "In", "In", "Pt", "Pt", "Pt", "Pt", "In", "In", "In", "In", "In", "In", "In", "In"], "cartesian_positions_angstrom": [[5.447, 0.416, -14.574], [0.749, 0.416, -14.57], [3.1, 4.486, -14.578], [-1.561, 4.46, -14.524], [3.1, 1.776, -14.178], [0.775, 5.816, -14.042], [5.421, 5.816, -14.042], [7.755, 1.764, -14.038], [1.272, 0.736, -11.972], [4.939, 0.725, -11.975], [3.115, 3.909, -11.977], [-1.557, 4.481, -11.899], [4.625, 2.668, -10.352], [3.106, 0.035, -10.352], [1.584, 2.666, -10.354], [0.07, 0.037, -10.274], [6.14, 0.037, -10.272], [3.105, 5.295, -10.275], [-1.555, 2.79, -10.21], [-3.018, 5.324, -10.211], [-0.09, 5.325, -10.21], [3.105, 7.17, -9.869], [6.237, 1.848, -9.68], [1.488, 4.472, -9.682], [-3.069, 7.118, -9.68], [-0.028, 1.848, -9.679], [-0.038, 7.117, -9.678], [4.722, 4.473, -9.678], [3.105, 1.79, -9.648], [-1.554, 4.479, -9.39], [3.106, 7.171, -7.887], [-0.001, 1.808, -7.778], [6.213, 1.808, -7.778], [-3.093, 7.163, -7.778], [1.538, 4.474, -7.779], [4.674, 4.474, -7.777], [-0.013, 7.162, -7.777], [3.106, 1.792, -7.767], [-1.553, 4.482, -7.58], [4.65, 8.063, -7.229], [1.561, 8.063, -7.229], [3.105, 5.387, -7.23], [1.551, 2.69, -7.165], [-1.553, 8.066, -7.164], [4.66, 2.689, -7.165], [6.19, 5.391, -7.118], [7.764, 2.663, -7.118], [0.022, 5.391, -7.118], [-0.004, -0.004, -5.309], [-1.553, 2.673, -5.242], [-3.119, 5.386, -5.241], [3.106, -0.001, -5.272], [1.553, 2.689, -5.273], [0.013, 5.386, -5.242], [6.216, -0.004, -5.31], [4.659, 2.688, -5.272], [3.106, 5.383, -5.31], [3.106, 7.172, -4.694], [6.208, 1.782, -4.676], [4.648, 4.484, -4.676], [-3.113, 7.18, -4.676], [0.003, 1.782, -4.676], [-1.553, 4.482, -4.678], [0.007, 7.18, -4.676], [3.106, 1.792, -4.677], [1.563, 4.484, -4.676], [3.106, 7.173, -2.781], [6.212, 1.793, -2.781], [4.659, 4.483, -2.781], [-3.106, 7.173, -2.781], [0.0, 1.793, -2.781], [-1.553, 4.483, -2.781], [0.0, 7.173, -2.781], [3.106, 1.793, -2.781], [1.553, 4.483, -2.781], [0.0, 0.0, -2.193], [-1.553, 2.69, -2.193], [-3.106, 5.38, -2.193], [3.106, 0.0, -2.193], [1.553, 2.69, -2.193], [0.0, 5.38, -2.193], [6.212, 0.0, -2.193], [4.659, 2.69, -2.193], [3.106, 5.38, -2.193], [0.0, 0.0, -0.294], [-1.553, 2.69, -0.294], [-3.106, 5.38, -0.294], [3.106, 0.0, -0.294], [1.553, 2.69, -0.294], [0.0, 5.38, -0.294], [6.212, 0.0, -0.294], [4.659, 2.69, -0.294], [3.106, 5.38, -0.294], [3.106, 7.173, 0.294], [6.212, 1.793, 0.294], [4.659, 4.483, 0.294], [-3.106, 7.173, 0.294], [0.0, 1.793, 0.294], [-1.553, 4.483, 0.294], [0.0, 7.173, 0.294], [3.106, 1.793, 0.294], [1.553, 4.483, 0.294], [3.106, 7.173, 2.193], [6.212, 1.793, 2.193], [4.659, 4.483, 2.193], [-3.106, 7.173, 2.193], [0.0, 1.793, 2.193], [-1.553, 4.483, 2.193], [0.0, 7.173, 2.193], [3.106, 1.793, 2.193], [1.553, 4.483, 2.193], [0.0, 0.0, 2.781], [-1.553, 2.69, 2.781], [-3.106, 5.38, 2.781], [3.106, 0.0, 2.781], [1.553, 2.69, 2.781], [0.0, 5.38, 2.781], [6.212, 0.0, 2.781], [4.659, 2.69, 2.781], [3.106, 5.38, 2.781], [0.003, -0.002, 4.695], [-1.555, 2.696, 4.684], [-3.103, 5.378, 4.689], [3.106, -0.006, 4.69], [1.551, 2.697, 4.686], [-0.001, 5.38, 4.695], [6.21, -0.004, 4.688], [4.658, 2.695, 4.69], [3.106, 5.379, 4.69], [3.105, 7.169, 5.26], [6.214, 1.793, 5.249], [4.663, 4.492, 5.268], [-3.102, 7.164, 5.27], [-0.004, 1.8, 5.249], [-1.553, 4.486, 5.278], [-0.0, 7.169, 5.273], [3.102, 1.791, 5.246], [1.552, 4.489, 5.273], [-0.008, 1.806, 7.151], [3.097, 1.786, 7.145], [6.213, 1.79, 7.149], [3.108, 7.17, 7.177], [-3.101, 7.157, 7.197], [4.669, 4.5, 7.187], [0.001, 7.172, 7.2], [1.554, 4.495, 7.197], [-1.552, 4.487, 7.204], [0.004, 0.017, 7.693], [4.654, 2.688, 7.684], [1.551, 2.686, 7.717], [6.22, 0.01, 7.731], [3.102, 0.007, 7.74], [7.753, 2.685, 7.746], [3.114, 5.383, 7.766], [-0.003, 5.38, 7.785], [-3.095, 5.369, 7.807], [0.007, 0.042, 9.603], [4.631, 2.678, 9.563], [1.555, 2.667, 9.621], [6.246, 0.011, 9.668], [7.72, 2.656, 9.656], [3.088, 0.013, 9.681], [3.122, 5.399, 9.72], [-0.002, 5.396, 9.74], [-3.078, 5.362, 9.8], [3.152, 7.212, 10.217], [-3.128, 7.198, 10.229], [0.006, 7.22, 10.234], [3.126, 1.828, 10.244], [6.135, 1.817, 10.275], [-0.011, 1.849, 10.286], [1.549, 4.432, 10.274], [4.654, 4.4, 10.312], [-1.509, 4.386, 10.392], [0.181, 0.064, 12.255], [4.928, 0.383, 12.422], [2.697, 3.773, 12.42], [-0.183, 3.365, 12.457], [5.447, 3.153, 12.507], [0.686, 5.827, 13.015], [4.621, 5.649, 13.063], [2.451, 1.166, 13.127], [7.354, 1.302, 13.117], [-2.096, 4.064, 14.572], [-4.454, 8.044, 15.06], [2.517, 3.952, 15.147], [0.175, 8.059, 15.155], [7.174, 1.317, 15.838], [4.888, 5.306, 15.753], [2.512, 1.288, 15.862], [0.18, 5.318, 15.699], [-2.138, 6.602, 16.629], [0.117, 2.684, 16.634], [2.54, 6.674, 16.641], [4.925, 2.694, 16.658], [7.18, 1.3, 18.598], [4.848, 5.339, 18.545], [2.523, 1.313, 18.587], [0.2, 5.342, 18.51], [4.852, 2.654, 19.388], [2.52, 6.676, 19.362], [0.186, 2.655, 19.367], [-2.138, 6.673, 19.364], [-4.46, 8.022, 20.277], [-2.133, 4.007, 20.278], [0.185, 8.017, 20.278], [2.517, 4.0, 20.305], [4.836, 2.656, 22.096], [2.518, 6.674, 22.079], [0.203, 2.657, 22.084], [-2.139, 6.687, 22.1]]}, "structure_relaxed_in_r2scan": {"lattice_angstrom": [[9.318, 0.0, 0.0], [-4.659, 8.069, 0.0], [4.036, -0.44, 37.553]], "species": ["Pt", "Pt", "Pt", "Pt", "In", "In", "In", "In", "In", "In", "In", "In", "N", "N", "N", "N", "N", "N", "N", "N", "N", "Al", "Al", "Al", "Al", "Al", "Al", "Al", "Al", "Al", "N", "N", "N", "N", "N", "N", "N", "N", "N", "Al", "Al", "Al", "Al", "Al", "Al", "Al", "Al", "Al", "N", "N", "N", "N", "N", "N", "N", "N", "N", "Al", "Al", "Al", "Al", "Al", "Al", "Al", "Al", "Al", "N", "N", "N", "N", "N", "N", "N", "N", "N", "Al", "Al", "Al", "Al", "Al", "Al", "Al", "Al", "Al", "N", "N", "N", "N", "N", "N", "N", "N", "N", "Al", "Al", "Al", "Al", "Al", "Al", "Al", "Al", "Al", "N", "N", "N", "N", "N", "N", "N", "N", "N", "Al", "Al", "Al", "Al", "Al", "Al", "Al", "Al", "Al", "N", "N", "N", "N", "N", "N", "N", "N", "N", "Al", "Al", "Al", "Al", "Al", "Al", "Al", "Al", "Al", "N", "N", "N", "N", "N", "N", "N", "N", "N", "Al", "Al", "Al", "Al", "Al", "Al", "Al", "Al", "Al", "N", "N", "N", "N", "N", "N", "N", "N", "N", "Al", "Al", "Al", "Al", "Al", "Al", "Al", "Al", "Al", "Pt", "Pt", "Pt", "Pt", "Pt", "In", "In", "In", "In", "In", "In", "In", "In", "Pt", "Pt", "Pt", "Pt", "In", "In", "In", "In", "In", "In", "In", "In", "Pt", "Pt", "Pt", "Pt", "In", "In", "In", "In", "In", "In", "In", "In"], "cartesian_positions_angstrom": [[5.422, 0.464, -14.571], [0.741, 0.472, -14.57], [3.076, 4.514, -14.571], [-1.586, 4.505, -14.523], [3.082, 1.812, -14.262], [0.768, 5.865, -13.999], [5.386, 5.866, -14.005], [7.737, 1.788, -13.998], [1.238, 0.698, -11.989], [4.99, 0.73, -11.988], [3.07, 3.966, -11.992], [-1.547, 4.49, -11.904], [4.636, 2.67, -10.341], [3.102, 0.03, -10.34], [1.58, 2.68, -10.339], [0.066, 0.038, -10.248], [6.146, 0.039, -10.247], [3.103, 5.304, -10.247], [-1.552, 2.79, -10.192], [-3.018, 5.329, -10.194], [-0.089, 5.331, -10.19], [3.106, 7.173, -9.851], [6.24, 1.852, -9.672], [1.486, 4.479, -9.669], [-3.069, 7.119, -9.673], [-0.025, 1.854, -9.677], [-0.039, 7.123, -9.678], [4.723, 4.473, -9.682], [3.106, 1.794, -9.666], [-1.554, 4.482, -9.389], [3.106, 7.173, -7.864], [0.0, 1.809, -7.763], [6.213, 1.808, -7.76], [-3.093, 7.164, -7.762], [1.539, 4.476, -7.759], [4.672, 4.475, -7.766], [-0.013, 7.166, -7.764], [3.106, 1.794, -7.763], [-1.553, 4.483, -7.571], [4.652, 8.066, -7.228], [1.559, 8.065, -7.228], [3.107, 5.387, -7.229], [1.553, 2.69, -7.168], [-1.553, 8.07, -7.169], [4.659, 2.69, -7.169], [6.19, 5.391, -7.124], [7.766, 2.666, -7.123], [0.02, 5.393, -7.123], [-0.004, -0.002, -5.3], [-1.553, 2.676, -5.237], [-3.119, 5.387, -5.238], [3.106, 0.001, -5.267], [1.554, 2.69, -5.266], [0.012, 5.387, -5.237], [6.216, -0.003, -5.3], [4.658, 2.69, -5.267], [3.106, 5.384, -5.3], [3.106, 7.173, -4.697], [6.209, 1.784, -4.682], [4.649, 4.485, -4.682], [-3.113, 7.18, -4.682], [0.003, 1.784, -4.682], [-1.553, 4.483, -4.685], [0.007, 7.181, -4.682], [3.106, 1.793, -4.682], [1.563, 4.486, -4.682], [3.106, 7.173, -2.781], [6.212, 1.793, -2.781], [4.659, 4.483, -2.781], [-3.106, 7.173, -2.781], [0.0, 1.793, -2.781], [-1.553, 4.483, -2.781], [0.0, 7.173, -2.781], [3.106, 1.793, -2.781], [1.553, 4.483, -2.781], [0.0, 0.0, -2.193], [-1.553, 2.69, -2.193], [-3.106, 5.38, -2.193], [3.106, 0.0, -2.193], [1.553, 2.69, -2.193], [0.0, 5.38, -2.193], [6.212, 0.0, -2.193], [4.659, 2.69, -2.193], [3.106, 5.38, -2.193], [0.0, 0.0, -0.294], [-1.553, 2.69, -0.294], [-3.106, 5.38, -0.294], [3.106, 0.0, -0.294], [1.553, 2.69, -0.294], [0.0, 5.38, -0.294], [6.212, 0.0, -0.294], [4.659, 2.69, -0.294], [3.106, 5.38, -0.294], [3.106, 7.173, 0.294], [6.212, 1.793, 0.294], [4.659, 4.483, 0.294], [-3.106, 7.173, 0.294], [0.0, 1.793, 0.294], [-1.553, 4.483, 0.294], [0.0, 7.173, 0.294], [3.106, 1.793, 0.294], [1.553, 4.483, 0.294], [3.106, 7.173, 2.193], [6.212, 1.793, 2.193], [4.659, 4.483, 2.193], [-3.106, 7.173, 2.193], [0.0, 1.793, 2.193], [-1.553, 4.483, 2.193], [0.0, 7.173, 2.193], [3.106, 1.793, 2.193], [1.553, 4.483, 2.193], [0.0, 0.0, 2.781], [-1.553, 2.69, 2.781], [-3.106, 5.38, 2.781], [3.106, 0.0, 2.781], [1.553, 2.69, 2.781], [0.0, 5.38, 2.781], [6.212, 0.0, 2.781], [4.659, 2.69, 2.781], [3.106, 5.38, 2.781], [0.004, -0.004, 4.686], [-1.555, 2.696, 4.676], [-3.102, 5.377, 4.682], [3.106, -0.008, 4.681], [1.551, 2.696, 4.679], [-0.001, 5.379, 4.688], [6.21, -0.006, 4.681], [4.658, 2.694, 4.683], [3.108, 5.377, 4.683], [3.105, 7.168, 5.268], [6.214, 1.791, 5.256], [4.664, 4.492, 5.278], [-3.102, 7.161, 5.28], [-0.005, 1.797, 5.254], [-1.553, 4.485, 5.289], [-0.001, 7.168, 5.282], [3.102, 1.787, 5.252], [1.553, 4.489, 5.28], [-0.012, 1.799, 7.142], [3.096, 1.78, 7.138], [6.211, 1.786, 7.143], [3.109, 7.168, 7.169], [-3.101, 7.152, 7.191], [4.671, 4.496, 7.185], [-0.001, 7.169, 7.194], [1.556, 4.494, 7.188], [-1.55, 4.482, 7.201], [0.004, 0.011, 7.715], [4.651, 2.683, 7.701], [1.547, 2.682, 7.722], [6.22, 0.005, 7.75], [3.1, 0.003, 7.766], [7.751, 2.678, 7.766], [3.116, 5.381, 7.79], [-0.002, 5.377, 7.808], [-3.092, 5.364, 7.838], [0.011, 0.034, 9.602], [4.625, 2.667, 9.557], [1.539, 2.663, 9.595], [6.246, 0.001, 9.655], [7.717, 2.647, 9.658], [3.087, 0.007, 9.683], [3.127, 5.397, 9.714], [0.003, 5.388, 9.738], [-3.07, 5.352, 9.8], [3.152, 7.206, 10.238], [-3.125, 7.186, 10.268], [0.009, 7.213, 10.26], [3.105, 1.836, 10.248], [6.13, 1.81, 10.294], [-0.01, 1.845, 10.295], [1.557, 4.42, 10.295], [4.657, 4.387, 10.339], [-1.496, 4.372, 10.42], [0.161, 0.026, 12.229], [5.024, 0.347, 12.416], [2.709, 3.683, 12.381], [-0.115, 3.355, 12.466], [5.454, 3.136, 12.501], [0.652, 5.818, 13.063], [4.611, 5.605, 13.081], [2.504, 1.045, 13.092], [7.396, 1.382, 13.11], [-2.068, 4.079, 14.588], [-4.425, 8.049, 15.03], [2.53, 3.97, 15.123], [0.209, 8.074, 15.168], [7.22, 1.317, 15.81], [4.893, 5.351, 15.75], [2.534, 1.314, 15.801], [0.193, 5.35, 15.748], [-2.128, 6.628, 16.571], [0.144, 2.705, 16.569], [2.546, 6.684, 16.58], [4.943, 2.732, 16.581], [7.167, 1.341, 18.574], [4.835, 5.386, 18.529], [2.508, 1.333, 18.542], [0.176, 5.372, 18.53], [4.836, 2.697, 19.316], [2.498, 6.718, 19.293], [0.168, 2.687, 19.311], [-2.159, 6.718, 19.311], [-4.492, 8.065, 20.186], [-2.168, 4.045, 20.198], [0.164, 8.069, 20.193], [2.498, 4.035, 20.196], [4.736, 2.741, 22.035], [2.447, 6.706, 22.015], [0.16, 2.751, 22.03], [-2.208, 6.758, 22.047]]}}, {"contact_face": "(111)", "contact_strains_percent": [4.8, 4.8], "area_angstrom2": 58.5, "formula": "Al63In26N63Pt12", "electron_barrier_eV": 2.44, "hole_barrier_eV": 3.17, "interface_energy_J_per_m2": 2.09, "rough_electron_barrier_at_the_opposite_face_eV": 3.22, "k_mesh": [4, 4, 1], "largest_force_eV_per_angstrom": 0.102, "relaxation_settled": true, "thickest_mixed_layer_angstrom": 0.0, "contact_atoms": 38, "contact_atoms_over_3.6_angstrom_from_the_semiconductors": 27, "structure_from_the_learned_potential": {"lattice_angstrom": [[-1.553, 8.069, 0.0], [-6.212, -5.38, 0.0], [2.707, -0.431, 37.764]], "species": ["Pt", "Pt", "Pt", "In", "In", "In", "In", "In", "In", "N", "N", "N", "N", "N", "N", "N", "Al", "Al", "Al", "Al", "Al", "Al", "Al", "N", "N", "N", "N", "N", "N", "N", "Al", "Al", "Al", "Al", "Al", "Al", "Al", "N", "N", "N", "N", "N", "N", "N", "Al", "Al", "Al", "Al", "Al", "Al", "Al", "N", "N", "N", "N", "N", "N", "N", "Al", "Al", "Al", "Al", "Al", "Al", "Al", "N", "N", "N", "N", "N", "N", "N", "Al", "Al", "Al", "Al", "Al", "Al", "Al", "N", "N", "N", "N", "N", "N", "N", "Al", "Al", "Al", "Al", "Al", "Al", "Al", "N", "N", "N", "N", "N", "N", "N", "Al", "Al", "Al", "Al", "Al", "Al", "Al", "N", "N", "N", "N", "N", "N", "N", "Al", "Al", "Al", "Al", "Al", "Al", "Al", "N", "N", "N", "N", "N", "N", "N", "Al", "Al", "Al", "Al", "Al", "Al", "Al", "Pt", "Pt", "In", "In", "Pt", "In", "In", "In", "In", "In", "In", "Pt", "Pt", "Pt", "In", "In", "In", "In", "In", "In", "Pt", "Pt", "Pt", "In", "In", "In", "In", "In", "In"], "cartesian_positions_angstrom": [[-4.188, 5.404, -14.518], [-1.076, 1.719, -14.518], [-5.654, 0.872, -14.516], [-3.617, 2.741, -14.08], [-5.27, -1.834, -14.075], [-2.033, 7.097, -14.08], [-3.016, -2.239, -11.926], [-5.083, 1.037, -11.926], [-1.228, 1.18, -11.924], [-3.106, -0.003, -10.388], [-3.177, 5.376, -10.257], [-1.52, 2.624, -10.261], [-6.176, 0.057, -10.26], [-4.56, -2.674, -10.236], [-4.694, 2.59, -10.231], [-0.068, 0.072, -10.232], [-1.553, 4.479, -9.862], [-1.562, -0.9, -9.655], [-4.655, -0.893, -9.657], [-3.104, 1.783, -9.655], [-4.654, 4.379, -9.607], [-6.304, 1.834, -9.608], [-6.129, -3.534, -9.611], [-1.554, 4.481, -7.867], [-1.564, -0.895, -7.763], [-4.65, -0.889, -7.764], [-3.103, 1.78, -7.763], [-4.654, 4.446, -7.731], [-6.245, 1.803, -7.731], [-6.185, -3.566, -7.733], [-6.231, -0.01, -7.201], [-1.55, 2.709, -7.201], [-3.09, 5.366, -7.2], [-3.106, -0.002, -7.153], [-4.664, 2.663, -7.15], [-4.635, -2.683, -7.15], [-0.02, 0.016, -7.15], [-4.652, -2.687, -5.261], [-6.218, -0.007, -5.29], [-3.106, -0.001, -5.264], [-4.659, 2.68, -5.261], [-0.008, 0.003, -5.261], [-1.554, 2.696, -5.29], [-3.099, 5.375, -5.29], [-6.214, -3.58, -4.682], [-1.553, 4.482, -4.682], [-4.663, -0.894, -4.678], [-6.218, 1.787, -4.682], [-1.555, -0.903, -4.678], [-3.101, 1.793, -4.678], [-4.652, 4.48, -4.682], [-6.212, -3.586, -2.781], [-1.553, 4.483, -2.781], [-4.659, -0.897, -2.781], [-6.212, 1.793, -2.781], [-1.553, -0.897, -2.781], [-3.106, 1.793, -2.781], [-4.659, 4.483, -2.781], [-4.659, -2.69, -2.193], [-6.212, 0.0, -2.193], [-3.106, 0.0, -2.193], [-4.659, 2.69, -2.193], [0.0, 0.0, -2.193], [-1.553, 2.69, -2.193], [-3.106, 5.38, -2.193], [-4.659, -2.69, -0.294], [-6.212, 0.0, -0.294], [-3.106, 0.0, -0.294], [-4.659, 2.69, -0.294], [0.0, 0.0, -0.294], [-1.553, 2.69, -0.294], [-3.106, 5.38, -0.294], [-6.212, -3.586, 0.294], [-1.553, 4.483, 0.294], [-4.659, -0.897, 0.294], [-6.212, 1.793, 0.294], [-1.553, -0.897, 0.294], [-3.106, 1.793, 0.294], [-4.659, 4.483, 0.294], [-6.212, -3.586, 2.193], [-1.553, 4.483, 2.193], [-4.659, -0.897, 2.193], [-6.212, 1.793, 2.193], [-1.553, -0.897, 2.193], [-3.106, 1.793, 2.193], [-4.659, 4.483, 2.193], [-4.659, -2.69, 2.781], [-6.212, 0.0, 2.781], [-3.106, 0.0, 2.781], [-4.659, 2.69, 2.781], [0.0, 0.0, 2.781], [-1.553, 2.69, 2.781], [-3.106, 5.38, 2.781], [-4.659, -2.692, 4.693], [-6.224, 0.004, 4.687], [-3.105, -0.0, 4.703], [-4.661, 2.693, 4.693], [0.002, 0.001, 4.688], [-1.544, 2.699, 4.687], [-3.103, 5.368, 4.684], [-6.214, -3.587, 5.267], [-1.555, 4.485, 5.288], [-4.68, -0.895, 5.247], [-6.213, 1.792, 5.267], [-1.54, -0.915, 5.247], [-3.096, 1.811, 5.246], [-4.655, 4.488, 5.268], [-3.08, 1.819, 7.151], [-1.537, -0.934, 7.152], [-4.695, -0.884, 7.155], [-6.212, -3.592, 7.189], [-6.212, 1.798, 7.187], [-4.656, 4.493, 7.194], [-1.555, 4.487, 7.229], [-3.098, -0.002, 7.588], [-4.645, 2.688, 7.715], [-4.663, -2.673, 7.719], [-0.014, -0.01, 7.738], [-1.533, 2.694, 7.786], [-6.227, 0.021, 7.79], [-3.11, 5.369, 7.81], [-3.089, -0.01, 9.445], [-4.613, 2.66, 9.628], [-4.659, -2.625, 9.641], [-0.056, -0.028, 9.664], [-1.508, 2.665, 9.756], [-6.219, 0.054, 9.769], [-3.139, 5.357, 9.815], [-3.073, 1.698, 10.151], [-4.598, -0.803, 10.149], [-1.648, -0.869, 10.24], [-4.746, 4.43, 10.275], [-6.126, -3.631, 10.286], [-6.218, 1.898, 10.3], [-1.535, 4.468, 10.427], [-3.164, 0.123, 12.37], [-6.178, 3.587, 12.39], [-3.64, 2.858, 12.85], [-4.924, -1.857, 12.902], [-1.356, 4.218, 12.985], [-6.02, 1.04, 13.319], [-0.928, 1.426, 13.266], [-3.318, 6.072, 13.358], [-6.031, 4.037, 15.241], [-3.085, 0.434, 15.31], [-1.422, 4.916, 15.656], [-0.935, 2.228, 15.973], [-3.999, 5.876, 16.085], [-5.599, 1.376, 16.089], [-3.548, 3.116, 16.883], [-5.022, -1.408, 16.901], [-1.958, 7.712, 16.846], [-0.934, 2.252, 18.768], [-4.025, 5.829, 18.844], [-5.592, 1.335, 18.846], [-3.523, 3.133, 19.593], [-5.068, -1.352, 19.61], [-1.968, 7.633, 19.56], [-6.114, 4.036, 20.456], [-1.449, 4.927, 20.456], [-2.994, 0.457, 20.456], [-3.52, 3.137, 22.302], [-5.073, -1.346, 22.308], [-1.968, 7.617, 22.28]]}, "structure_relaxed_in_r2scan": {"lattice_angstrom": [[-1.553, 8.069, 0.0], [-6.212, -5.38, 0.0], [2.697, -0.479, 37.835]], "species": ["Pt", "Pt", "Pt", "In", "In", "In", "In", "In", "In", "N", "N", "N", "N", "N", "N", "N", "Al", "Al", "Al", "Al", "Al", "Al", "Al", "N", "N", "N", "N", "N", "N", "N", "Al", "Al", "Al", "Al", "Al", "Al", "Al", "N", "N", "N", "N", "N", "N", "N", "Al", "Al", "Al", "Al", "Al", "Al", "Al", "N", "N", "N", "N", "N", "N", "N", "Al", "Al", "Al", "Al", "Al", "Al", "Al", "N", "N", "N", "N", "N", "N", "N", "Al", "Al", "Al", "Al", "Al", "Al", "Al", "N", "N", "N", "N", "N", "N", "N", "Al", "Al", "Al", "Al", "Al", "Al", "Al", "N", "N", "N", "N", "N", "N", "N", "Al", "Al", "Al", "Al", "Al", "Al", "Al", "N", "N", "N", "N", "N", "N", "N", "Al", "Al", "Al", "Al", "Al", "Al", "Al", "N", "N", "N", "N", "N", "N", "N", "Al", "Al", "Al", "Al", "Al", "Al", "Al", "Pt", "Pt", "In", "In", "Pt", "In", "In", "In", "In", "In", "In", "Pt", "Pt", "Pt", "In", "In", "In", "In", "In", "In", "Pt", "Pt", "Pt", "In", "In", "In", "In", "In", "In"], "cartesian_positions_angstrom": [[-4.226, 5.415, -14.518], [-1.11, 1.761, -14.529], [-5.69, 0.883, -14.539], [-3.655, 2.75, -14.054], [-5.303, -1.81, -14.09], [-2.082, 7.128, -14.05], [-3.006, -2.242, -11.923], [-5.152, 1.074, -11.939], [-1.254, 1.174, -11.922], [-3.094, -0.003, -10.381], [-3.175, 5.377, -10.247], [-1.521, 2.624, -10.253], [-6.177, 0.062, -10.25], [-4.558, -2.672, -10.23], [-4.699, 2.597, -10.216], [-0.059, 0.073, -10.215], [-1.553, 4.479, -9.853], [-1.554, -0.898, -9.649], [-4.649, -0.889, -9.664], [-3.109, 1.784, -9.657], [-4.654, 4.382, -9.6], [-6.303, 1.837, -9.589], [-6.127, -3.533, -9.611], [-1.552, 4.481, -7.857], [-1.564, -0.895, -7.751], [-4.649, -0.888, -7.761], [-3.103, 1.78, -7.756], [-4.652, 4.449, -7.719], [-6.243, 1.802, -7.713], [-6.184, -3.564, -7.725], [-6.229, -0.012, -7.198], [-1.55, 2.708, -7.201], [-3.088, 5.366, -7.197], [-3.106, -0.001, -7.154], [-4.662, 2.664, -7.147], [-4.635, -2.68, -7.151], [-0.019, 0.017, -7.148], [-4.65, -2.685, -5.257], [-6.217, -0.007, -5.284], [-3.106, -0.001, -5.26], [-4.658, 2.68, -5.255], [-0.008, 0.006, -5.255], [-1.554, 2.697, -5.286], [-3.098, 5.376, -5.284], [-6.213, -3.579, -4.684], [-1.553, 4.482, -4.683], [-4.662, -0.893, -4.68], [-6.218, 1.788, -4.685], [-1.554, -0.902, -4.681], [-3.1, 1.794, -4.68], [-4.652, 4.48, -4.684], [-6.212, -3.586, -2.781], [-1.553, 4.483, -2.781], [-4.659, -0.897, -2.781], [-6.212, 1.793, -2.781], [-1.553, -0.897, -2.781], [-3.106, 1.793, -2.781], [-4.659, 4.483, -2.781], [-4.659, -2.69, -2.193], [-6.212, 0.0, -2.193], [-3.106, 0.0, -2.193], [-4.659, 2.69, -2.193], [0.0, 0.0, -2.193], [-1.553, 2.69, -2.193], [-3.106, 5.38, -2.193], [-4.659, -2.69, -0.294], [-6.212, 0.0, -0.294], [-3.106, 0.0, -0.294], [-4.659, 2.69, -0.294], [0.0, 0.0, -0.294], [-1.553, 2.69, -0.294], [-3.106, 5.38, -0.294], [-6.212, -3.586, 0.294], [-1.553, 4.483, 0.294], [-4.659, -0.897, 0.294], [-6.212, 1.793, 0.294], [-1.553, -0.897, 0.294], [-3.106, 1.793, 0.294], [-4.659, 4.483, 0.294], [-6.212, -3.586, 2.193], [-1.553, 4.483, 2.193], [-4.659, -0.897, 2.193], [-6.212, 1.793, 2.193], [-1.553, -0.897, 2.193], [-3.106, 1.793, 2.193], [-4.659, 4.483, 2.193], [-4.659, -2.69, 2.781], [-6.212, 0.0, 2.781], [-3.106, 0.0, 2.781], [-4.659, 2.69, 2.781], [0.0, 0.0, 2.781], [-1.553, 2.69, 2.781], [-3.106, 5.38, 2.781], [-4.649, -2.687, 4.688], [-6.216, 0.011, 4.682], [-3.095, 0.004, 4.695], [-4.652, 2.698, 4.686], [0.012, 0.005, 4.682], [-1.532, 2.705, 4.683], [-3.093, 5.372, 4.68], [-6.203, -3.584, 5.272], [-1.544, 4.491, 5.297], [-4.67, -0.888, 5.249], [-6.202, 1.799, 5.276], [-1.529, -0.91, 5.252], [-3.085, 1.817, 5.248], [-4.644, 4.492, 5.274], [-3.063, 1.831, 7.138], [-1.516, -0.924, 7.144], [-4.678, -0.874, 7.142], [-6.193, -3.587, 7.181], [-6.192, 1.808, 7.188], [-4.635, 4.5, 7.186], [-1.536, 4.497, 7.228], [-3.079, 0.009, 7.595], [-4.623, 2.697, 7.74], [-4.643, -2.663, 7.727], [0.006, -0.003, 7.763], [-1.513, 2.699, 7.798], [-6.203, 0.031, 7.812], [-3.093, 5.383, 7.83], [-3.062, 0.008, 9.424], [-4.58, 2.676, 9.638], [-4.631, -2.613, 9.618], [-0.022, -0.018, 9.678], [-1.474, 2.677, 9.738], [-6.19, 0.066, 9.774], [-3.111, 5.374, 9.804], [-3.035, 1.704, 10.173], [-4.554, -0.801, 10.156], [-1.628, -0.847, 10.268], [-4.728, 4.45, 10.306], [-6.087, -3.612, 10.296], [-6.18, 1.914, 10.322], [-1.519, 4.475, 10.411], [-3.032, 0.018, 12.364], [-6.097, 3.698, 12.438], [-3.658, 2.617, 12.884], [-5.048, -1.71, 12.87], [-1.472, 4.205, 12.952], [-6.449, 1.214, 13.42], [-0.899, 1.413, 13.312], [-3.703, 5.725, 13.362], [-6.15, 3.963, 15.306], [-3.195, 0.341, 15.275], [-1.575, 4.843, 15.662], [-1.061, 2.16, 16.018], [-4.165, 5.793, 16.112], [-5.718, 1.28, 16.148], [-3.675, 3.042, 16.959], [-5.152, -1.45, 16.954], [-2.128, 7.638, 16.912], [-0.982, 2.198, 18.822], [-4.069, 5.773, 18.866], [-5.644, 1.296, 18.897], [-3.56, 3.111, 19.66], [-5.136, -1.397, 19.672], [-2.021, 7.577, 19.613], [-6.168, 3.984, 20.51], [-1.512, 4.897, 20.53], [-3.055, 0.426, 20.507], [-3.53, 3.08, 22.359], [-5.106, -1.377, 22.363], [-1.973, 7.579, 22.318]]}}], "notes_on_the_results": {"notes": ["the search could add or remove atoms at the chemical potentials given, as if from a reservoir, and the interface energy includes what that gained; had the two crystals been their only source, with pure elements left over, the same cells would give 2.24 J/m², or less if those elements reacted in turn"]}, "run_times": ["structure search with the learned potential PET-MAD, 2 runs (164 to 211 atoms): 729 to 959 s each on 16 vCPUs (AMD EPYC).", "r²SCAN relaxation in our DFT code, 2 runs (164 to 211 atoms): 276 to 480 s each on 16 vCPUs (AMD EPYC, Intel Xeon).", "r²SCAN single point in our DFT code (211 atoms): 1,214 s on 16 vCPUs (Intel Xeon).", "r²SCAN single point in our DFT code (164 atoms): 215 s on 16 vCPUs (Intel Xeon)."]}